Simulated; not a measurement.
{"formula": "BaV13O18", "space_group": "P-1", "property": "electric field gradients and quadrupole couplings", "method": {"name": "r²SCAN+U (U = 1 eV on V)", "program": "dft", "known_error": "In our tests on 74 crystals, none a known magnet or with a U, 83 quadrupole couplings lay typically 10% from the measured ones, but small ones can be far off, and in four salts with nearly degenerate d orbitals Fe's Mössbauer splittings were mostly 1.6 to 3 times too large."}, "notes": ["The gradients are for atoms at rest. Vzz is the tensor's principal value of largest size. A coupling is the size of eQVzz/h, for the isotope's tabulated quadrupole moment Q (Stone, IAEA, INDC(NDS)-0833, 2021). A site's number counts its element's sites in the structure's order.", "The gradients are those of the magnetic state, whose order, uneven filling of the orbitals or slight distortion can give a site a gradient or an asymmetry that the structure's symmetry forbids. Where it makes a site's atoms differ, the largest is given. An NQR line leaves out the hyperfine field of that order, which would split it.", "The remaining notes are on the crystal's structure and ground state.", "In our tests on oxides, the gap in r²SCAN with a U missed measured ones by 0.5 eV on average, and was about as often too wide as too narrow.", "r²SCAN+U can choose the wrong magnetic order, or give one to a crystal that really has none."], "caution": "Some of these results are doubtful; see the notes after them.", "values": {"sites": {"Ba": {"Vzz_1e21_V_per_m2": -4.96, "asymmetry": 0.36, "isotope": "137Ba", "quadrupole_coupling_size_MHz": 28.3, "highest_NQR_line_MHz": 14.5}, "V1": {"Vzz_1e21_V_per_m2": -5.95, "asymmetry": 0.29, "Vzz_axis": "towards a neighbouring O", "isotope": "51V", "quadrupole_coupling_size_MHz": 7.49, "highest_NQR_line_MHz": 1.59}, "V2": {"Vzz_1e21_V_per_m2": -2.07, "asymmetry": 0.44, "Vzz_axis": "towards a neighbouring O", "isotope": "51V", "quadrupole_coupling_size_MHz": 2.6, "highest_NQR_line_MHz": 0.546}, "V3": {"Vzz_1e21_V_per_m2": -6.18, "asymmetry": 0.2, "Vzz_axis": "towards a neighbouring O", "isotope": "51V", "quadrupole_coupling_size_MHz": 7.77, "highest_NQR_line_MHz": 1.66}, "V4": {"Vzz_1e21_V_per_m2": -4.92, "asymmetry": 0.83, "Vzz_axis": "towards a neighbouring O", "isotope": "51V", "quadrupole_coupling_size_MHz": 6.18, "highest_NQR_line_MHz": 1.23}, "V5": {"Vzz_1e21_V_per_m2": -2.34, "asymmetry": 0.47, "Vzz_axis": "towards a neighbouring O", "isotope": "51V", "quadrupole_coupling_size_MHz": 2.94, "highest_NQR_line_MHz": 0.615}, "V6": {"Vzz_1e21_V_per_m2": -4.73, "asymmetry": 0.58, "Vzz_axis": "towards a neighbouring O", "isotope": "51V", "quadrupole_coupling_size_MHz": 5.95, "highest_NQR_line_MHz": 1.23}, "V7": {"Vzz_1e21_V_per_m2": 5.45, "asymmetry": 0.96, "Vzz_axis": "towards a neighbouring O", "isotope": "51V", "quadrupole_coupling_size_MHz": 6.85, "highest_NQR_line_MHz": 1.32}, "O1": {"Vzz_1e21_V_per_m2": -2.71, "asymmetry": 0.26, "isotope": "17O", "quadrupole_coupling_size_MHz": 1.68, "highest_NQR_line_MHz": 0.497}, "O2": {"Vzz_1e21_V_per_m2": -1.26, "asymmetry": 0.54, "isotope": "17O", "quadrupole_coupling_size_MHz": 0.782, "highest_NQR_line_MHz": 0.223}, "O3": {"Vzz_1e21_V_per_m2": -2.83, "asymmetry": 0.79, "isotope": "17O", "quadrupole_coupling_size_MHz": 1.75, "highest_NQR_line_MHz": 0.48}, "O4": {"Vzz_1e21_V_per_m2": 1.49, "asymmetry": 0.57, "isotope": "17O", "quadrupole_coupling_size_MHz": 0.919, "highest_NQR_line_MHz": 0.261}, "O5": {"Vzz_1e21_V_per_m2": -1.82, "asymmetry": 0.91, "isotope": "17O", "quadrupole_coupling_size_MHz": 1.13, "highest_NQR_line_MHz": 0.302}, "O6": {"Vzz_1e21_V_per_m2": 2.72, "asymmetry": 0.75, "isotope": "17O", "quadrupole_coupling_size_MHz": 1.68, "highest_NQR_line_MHz": 0.464}, "O7": {"Vzz_1e21_V_per_m2": 2.05, "asymmetry": 0.83, "isotope": "17O", "quadrupole_coupling_size_MHz": 1.27, "highest_NQR_line_MHz": 0.344}, "O8": {"Vzz_1e21_V_per_m2": -3.58, "asymmetry": 0.6, "isotope": "17O", "quadrupole_coupling_size_MHz": 2.21, "highest_NQR_line_MHz": 0.626}, "O9": {"Vzz_1e21_V_per_m2": -2.76, "asymmetry": 0.62, "isotope": "17O", "quadrupole_coupling_size_MHz": 1.71, "highest_NQR_line_MHz": 0.481}}}, "structure": {"cell": {"a": 7.195, "b": 7.802, "c": 7.73, "alpha": 110.71, "beta": 108.38, "gamma": 106.69}, "sites": [["Ba", "1a", 0, 0, 0], ["V", "1d", 0.5, 0, 0], ["V", "2i", 0.0841, 0.5104, 0.1934], ["V", "2i", 0.1203, 0.2005, 0.6872], ["V", "2i", 0.2353, 0.5807, 0.6406], ["V", "2i", 0.347, 0.9432, 0.5776], ["V", "2i", 0.3892, 0.6302, 0.0415], ["V", "2i", 0.435, 0.3019, 0.5047], ["O", "2i", 0.0604, 0.6711, 0.4547], ["O", "2i", 0.1002, 0.3652, 0.9314], ["O", "2i", 0.154, 0.0504, 0.4315], ["O", "2i", 0.2078, 0.7372, 0.8922], ["O", "2i", 0.278, 0.439, 0.3854], ["O", "2i", 0.3266, 0.1059, 0.8401], ["O", "2i", 0.3782, 0.7809, 0.3181], ["O", "2i", 0.3959, 0.4448, 0.7723], ["O", "2i", 0.4788, 0.1636, 0.2577]], "relaxed_in": "r²SCAN+U (U = 1 eV on V)", "starting_structure": "a calculated one from the Materials Project"}, "ground_state": {"method": "r²SCAN+U", "program": "dft", "energy_above_hull_meV_per_atom": 0, "magnetic_order": "antiferromagnetic"}, "notes_on_the_results": {"notes": ["By Löwdin's projections, V1's d orbitals hold 3.37 electrons, and dxy + dx²−y² − (dxz + dyz)/2 − dz² is −0.57, with z along the axis of Vzz; V3's d orbitals hold 3.35 electrons, and dxy + dx²−y² − (dxz + dyz)/2 − dz² is −0.58, with z along the axis of Vzz; V7's d orbitals hold 3.42 electrons, and dxy + dx²−y² − (dxz + dyz)/2 − dz² is +0.28, with z along the axis of Vzz. These counts move charge from anions to cations, so they compare only between sites with like neighbours, and to about 0.03 electron. A positive imbalance makes Vzz more positive, but uneven p orbitals, which aren't counted, often outweigh it.", "Where the asymmetry is near 1, Vzz's sign and axis say little.", "The remaining notes are on the crystal's structure and ground state.", "The electrons with a U may settle in several states, and this is the lowest that a search found in this cell."]}, "run_times": {"this_property": ["r²SCAN+U single point with electric field gradients (64 atoms, 60 k-points, spin-polarised): 8.1 min on 16 vCPUs (AMD EPYC).", "r²SCAN+U single point (64 atoms, 60 k-points, spin-polarised): 9.2 min on 16 vCPUs (AMD EPYC).", "Together these used 4.6 vCPU-hours."]}}